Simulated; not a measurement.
{"formula": "HfCoRhZn", "space_group": "F-43m", "property": "Bader charges", "method": {"name": "r²SCAN, with Bader's analysis of the density", "program": "our DFT code", "known_error": "In our tests on over 100 crystals, our DFT code's and VASP's mean charges of an element differed by 0.01 e in the median, and by about 0.3 e at most, in perchlorates, where our DFT code's match a calculation with all the electrons."}, "notes": ["A Bader charge is not an oxidation state: in a salt it's usually smaller, and in an alloy it also counts how the atoms share the space.", "Our own script averages the atoms' charges, and gives any maximum of the density on a bond between two like atoms of a non-metal or metalloid to those atoms.", "Electrons between the atoms, as in an electride, count as an atom's unless the density has a maximum there.", "The values leave out spin–orbit coupling.", "The remaining notes are on the crystal's structure and ground state.", "r²SCAN puts the magnetic metals Cr, Fe and Co too low in energy beside many of their compounds, so one that has been made can seem unstable, most of all where that element is among its competing phases.", "r²SCAN can give a metal moments that are too large, or that the real one lacks, and can choose the wrong order."], "caution": "The crystal's structure or ground state is in some doubt; see the notes after the results.", "structure": {"cell": {"a": 6.13}, "sites": [["Hf", "4a", 0, 0, 0], ["Co", "4c", 0.25, 0.25, 0.25], ["Rh", "4d", 0.75, 0.75, 0.75], ["Zn", "4b", 0.5, 0.5, 0.5]], "relaxed_in": "r²SCAN", "starting_structure": "a calculated one from the Open Quantum Materials Database"}, "values": {"mean_charges_e": {"Hf": 1.61, "Co": -0.49, "Rh": -1.24, "Zn": 0.12}, "mean_basin_volumes_Å3": {"Hf": 12.5, "Co": 14.0, "Rh": 18.8, "Zn": 12.3}}, "ground_state": {"method": "r²SCAN", "program": "our DFT code", "energy_above_hull_meV_per_atom": 40, "magnetic_order": "antiferromagnetic"}, "notes_on_the_results": {"notes": ["The remaining notes are on the crystal's structure and ground state.", "In its magnetic order, a distortion strains the crystal by up to 0.8%, which is averaged out in the structure that is given."]}, "run_times": {"this_property": ["Our DFT code, r²SCAN single point with Bader charges (16 atoms, 1,024 k-points, spin-polarised): 3.7 min on 16 vCPUs (AMD EPYC)."]}}